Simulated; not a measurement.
{"formula": "Ti4TaN4", "space_group": "I4/m", "property": "surface energy and work function", "of": {"face": "(1 0 1)", "termination": "Ti, with N at 0.35 Å and Ti at 0.74 Å beneath it as cut"}, "method": {"name": "r²SCAN on a slab", "program": "dft", "known_error": "In our r²SCAN tests, work functions were 0.2 eV too low on average and up to 0.7 (37 faces of 16 crystals), and five elements' mean surface energies within 21% of measurement; compounds' are untested."}, "notes": ["The surface stress is rough: in our test on one face of a metal, it went from 0.8 to 1.9 N/m with the mesh and the thickness.", "The cut breaks 33.9 Ti–Ti (2.92 to 3.04 Å), 22.6 Ti–N (2.08 to 2.14 Å) and 15.1 Ti–Ta (3.04 Å) bonds per nm², for the two new faces together.", "The slab is bare and stoichiometric. A learned potential (PET-OMat) chose its cut and starting positions, from which r²SCAN relaxed it. A reconstruction may have been missed, and no other thickness was tried.", "The values leave out spin–orbit coupling."], "values": {"surface_energy_J_per_m2": 2.56, "work_function_eV": 3.05, "tensile_surface_stress_averaged_over_directions_N_per_m": -0.1, "outer_atoms_move_out_from_slab_middle_A": {"Ti": -0.23}}, "structure": {"cell": {"a": 6.682, "c": 4.283}, "sites": [["Ti", "8h", 0.194, 0.3994, 0], ["Ta", "2a", 0, 0, 0], ["N", "8h", 0.1011, 0.6972, 0]], "relaxed_in": "r²SCAN", "starting_structure": "a calculated one from the Alexandria database", "slab": {"atoms": 27, "thickness_A": 10.8, "surface_cell": {"a": 5.19, "b": 5.19, "gamma": 80.2}}}, "ground_state": {"method": "r²SCAN", "program": "dft", "energy_above_hull_meV_per_atom": 40, "magnetic_order": "none"}, "run_times": {"this_property": ["The learned potential PET-OMat, first guess at the structure, which DFT may not use (9 atoms): 15 s on 4 vCPUs (Intel Xeon).", "The learned potential PET-OMat, screening and relaxations of candidate slabs, 3 runs (at most 112 atoms): from 31 s (1 face) to 2.8 min (14 faces) on 16 vCPUs (AMD EPYC), summing to 4.2 min.", "r²SCAN relaxation in a fixed cell, 4 runs (cell with vacuum, 6 steps): from 17 s (45 atoms, 36 k-points) to 51 s (27 atoms, 81 k-points) on 16 vCPUs (AMD EPYC), summing to 2.1 min.", "r²SCAN single point (45 atoms, 81 k-points, cell with vacuum): 4 s on one H100 GPU.", "r²SCAN single point, 6 runs: from 22 s to 44 s (both of those: 27 atoms, 169 k-points, cell with vacuum) on 16 vCPUs (AMD EPYC), summing to 3.2 min.", "Together these used 2.6 vCPU-hours and 4 s of an H100.", "These runs were for 4 cuts of its faces together."]}}